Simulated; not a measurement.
{"material": "amorphous Ba₀.₈Nb₀.₂O₁.₁₁N₀.₁₂ on 4H-SiC", "family": "amorphous insulators on GaN and silicon carbide", "design": {"channel": "4H-SiC", "host": "Ba", "guest": "Nb", "share": 0.2, "nitrogen": 0.1}, "what": "one periodic stack of partly crystallised Ba₀.₈Nb₀.₂O₁.₁₁N₀.₁₂ and 4H-SiC(0001), with two interfaces", "formula": "Ba32Nb8C120H24N6O55Si120", "method": "Quenched from the melt with the learned potential PET-MAD, and partly relaxed in r²SCAN with the channel's inner planes held. The barriers use this stack's line-up, HSE06 edges for the channel, and dielectric-dependent PBE0 edges for the vibrating glass. The channel is two mirrored halves, whose backs are capped with hydrogen and face each other across a gap.", "check_against_measurements": {"summary": "Barriers for holes were compared with 18 photoemission values from three groups, mostly of simple oxides on GaN. A change of insulator within one group's values was 0.63 eV off, against 1.03 eV for predicting no change, but among the metal oxides alone it was hardly better than predicting no change. Barriers for electrons failed the same check (1.6 eV off, no better than no change), and oxynitrides, the interface's own dipole and the other properties are unchecked.", "properties": {"barrier for holes": {"bar": "missed, with an error in a change of 0.63 eV, where 0.5 was allowed and predicting no change gives 1.03", "least_change_taken_as_resolved": "0.65 eV"}}, "failed": {"barrier for electrons": "an error in a change of 1.63 eV, against a bar of 0.50 and 1.60 for predicting no change"}}, "known_limit": "Against 12 measured cases on GaN and SiC, ten of this method's conduction edges were within about 0.8 eV, as often high as low. MgO's was about 3 eV too low, and that of an oxide of Al and Ti 1.5 eV too high. So a change in the barrier for electrons between insulators was no better than predicting none.", "caveats": ["By our own rule, a cell is partly crystallised if its cations' strongest Bragg peak is over half a perfect crystal's. Glassy ones have 0.15 to 0.4 of it, and some lie between.", "The hybrid's gaps of these glasses can miss those of real films by about 2 eV either way. Silica's is 9.9 eV against a measured 8.9 (Afanas'ev and Stesmans, 2000), and MgO's barriers on GaN are 2.3 eV for holes and 0.1 for electrons, against a measured 1.2 and 2.8 (Supardan and colleagues, 2019)."], "quench_ps": 13.8, "partly_crystallised": true, "strongest_bragg_peak_of_the_cations": 0.5, "barriers_ev": {"electrons": -0.358, "holes": 1.53}, "r2scan_gap_at_one_k_point_ev": 1.555, "largest_force_left_ev_angstrom": 0.258, "structure_from_learned_potential": {"lattice_angstrom": [[9.228, 5.328, 0.0], [-9.228, 5.328, 0.0], [0.0, 0.0, 52.202]], "sites_fractional": [["Si", 0.0011, 0.5018, 0.5265], ["Si", 0.1672, 0.839, 0.5269], ["Si", 0.9921, 0.9971, 0.5249], ["Si", 0.1609, 0.3301, 0.5262], ["Si", 0.3348, 0.6616, 0.5268], ["Si", 0.3348, 0.1695, 0.527], ["Si", 0.5019, 0.5008, 0.5271], ["Si", 0.6645, 0.8317, 0.5132], ["Si", 0.4986, 0.9976, 0.5254], ["Si", 0.667, 0.3351, 0.5258], ["Si", 0.8383, 0.6731, 0.5259], ["Si", 0.8285, 0.1666, 0.5243], ["C", 0.1688, 0.6684, 0.5149], ["C", 0.3343, 0.0021, 0.5137], ["C", 0.1637, 0.1648, 0.514], ["C", 0.3324, 0.4963, 0.514], ["C", 0.496, 0.8299, 0.5122], ["C", 0.5007, 0.3357, 0.5137], ["C", 0.6677, 0.6657, 0.5126], ["C", 0.8303, 0.0026, 0.5114], ["C", 0.664, 0.1661, 0.513], ["C", 0.8357, 0.5033, 0.5139], ["C", 0.0012, 0.836, 0.5128], ["C", 0.9965, 0.3334, 0.5133], ["Si", 0.1665, 0.6666, 0.4778], ["Si", 0.3333, 0.001, 0.4775], ["Si", 0.167, 0.1664, 0.4775], ["Si", 0.3326, 0.4984, 0.4776], ["Si", 0.4973, 0.8325, 0.4757], ["Si", 0.4993, 0.3333, 0.4775], ["Si", 0.6667, 0.6644, 0.4759], ["Si", 0.8345, 0.0022, 0.4752], ["Si", 0.6659, 0.1672, 0.4769], ["Si", 0.8345, 0.5007, 0.4774], ["Si", 0.0013, 0.8338, 0.477], ["Si", 0.9995, 0.3341, 0.477], ["C", 0.1667, 0.5, 0.4648], ["C", 0.3333, 0.8333, 0.4648], ["C", 0.1667, 1.0, 0.4648], ["C", 0.3333, 0.3333, 0.4648], ["C", 0.5, 0.6667, 0.4648], ["C", 0.5, 0.1667, 0.4648], ["C", 0.6667, 0.5, 0.4648], ["C", 0.8333, 0.8333, 0.4648], ["C", 0.6667, 1.0, 0.4648], ["C", 0.8333, 0.3333, 0.4648], ["C", 0.0, 0.6667, 0.4648], ["C", 0.0, 0.1667, 0.4648], ["Si", 0.1667, 0.5, 0.4285], ["Si", 0.3333, 0.8333, 0.4285], ["Si", 0.1667, 1.0, 0.4285], ["Si", 0.3333, 0.3333, 0.4285], ["Si", 0.5, 0.6667, 0.4285], ["Si", 0.5, 0.1667, 0.4285], ["Si", 0.6667, 0.5, 0.4285], ["Si", 0.8333, 0.8333, 0.4285], ["Si", 0.6667, 1.0, 0.4285], ["Si", 0.8333, 0.3333, 0.4285], ["Si", 0.0, 0.6667, 0.4285], ["Si", 0.0, 0.1667, 0.4285], ["C", 0.1667, 0.6667, 0.4164], ["C", 0.3333, 0.0, 0.4164], ["C", 0.1667, 0.1667, 0.4164], ["C", 0.3333, 0.5, 0.4164], ["C", 0.5, 0.8333, 0.4164], ["C", 0.5, 0.3333, 0.4164], ["C", 0.6667, 0.6667, 0.4164], ["C", 0.8333, 0.0, 0.4164], ["C", 0.6667, 0.1667, 0.4164], ["C", 0.8333, 0.5, 0.4164], ["C", 0.0, 0.8333, 0.4164], ["C", 0.0, 0.3333, 0.4164], ["Si", 0.1667, 0.6667, 0.3803], ["Si", 0.3333, 0.0, 0.3803], ["Si", 0.1667, 0.1667, 0.3803], ["Si", 0.3333, 0.5, 0.3803], ["Si", 0.5, 0.8333, 0.3803], ["Si", 0.5, 0.3333, 0.3803], ["Si", 0.6667, 0.6667, 0.3803], ["Si", 0.8333, 0.0, 0.3803], ["Si", 0.6667, 0.1667, 0.3803], ["Si", 0.8333, 0.5, 0.3803], ["Si", 0.0, 0.8333, 0.3803], ["Si", 0.0, 0.3333, 0.3803], ["C", 1.0, 0.5, 0.3683], ["C", 0.1667, 0.8333, 0.3683], ["C", 0.0, 0.0, 0.3683], ["C", 0.1667, 0.3333, 0.3683], ["C", 0.3333, 0.6667, 0.3683], ["C", 0.3333, 0.1667, 0.3683], ["C", 0.5, 0.5, 0.3683], ["C", 0.6667, 0.8333, 0.3683], ["C", 0.5, 1.0, 0.3683], ["C", 0.6667, 0.3333, 0.3683], ["C", 0.8333, 0.6667, 0.3683], ["C", 0.8333, 0.1667, 0.3683], ["Si", 1.0, 0.5, 0.332], ["Si", 0.1667, 0.8333, 0.332], ["Si", 0.0, 0.0, 0.332], ["Si", 0.1667, 0.3333, 0.332], ["Si", 0.3333, 0.6667, 0.332], ["Si", 0.3333, 0.1667, 0.332], ["Si", 0.5, 0.5, 0.332], ["Si", 0.6667, 0.8333, 0.332], ["Si", 0.5, 1.0, 0.332], ["Si", 0.6667, 0.3333, 0.332], ["Si", 0.8333, 0.6667, 0.332], ["Si", 0.8333, 0.1667, 0.332], ["C", 0.1667, 0.6667, 0.32], ["C", 0.3333, 0.0, 0.32], ["C", 0.1667, 0.1667, 0.32], ["C", 0.3333, 0.5, 0.32], ["C", 0.5, 0.8333, 0.32], ["C", 0.5, 0.3333, 0.32], ["C", 0.6667, 0.6667, 0.32], ["C", 0.8333, 0.0, 0.32], ["C", 0.6667, 0.1667, 0.32], ["C", 0.8333, 0.5, 0.32], ["C", 0.0, 0.8333, 0.32], ["C", 0.0, 0.3333, 0.32], ["H", 0.1667, 0.6667, 0.2995], ["H", 0.3333, 0.0, 0.2995], ["H", 0.1667, 0.1667, 0.2995], ["H", 0.3333, 0.5, 0.2995], ["H", 0.5, 0.8333, 0.2995], ["H", 0.5, 0.3333, 0.2995], ["H", 0.6667, 0.6667, 0.2995], ["H", 0.8333, 0.0, 0.2995], ["H", 0.6667, 0.1667, 0.2995], ["H", 0.8333, 0.5, 0.2995], ["H", 0.0, 0.8333, 0.2995], ["H", 0.0, 0.3333, 0.2995], ["Si", 0.9985, 0.5001, 0.0004], ["Si", 0.1699, 0.8284, 0.998], ["Si", 0.9985, 0.0033, 0.9974], ["Si", 0.1652, 0.3343, 0.9977], ["Si", 0.3391, 0.6707, 0.0003], ["Si", 0.332, 0.1642, 0.9981], ["Si", 0.5042, 0.5061, 0.9982], ["Si", 0.6683, 0.844, 0.0013], ["Si", 0.4983, 0.9989, 0.0103], ["Si", 0.6617, 0.3312, 0.9985], ["Si", 0.8364, 0.6697, 0.9979], ["Si", 0.8384, 0.1697, 0.0004], ["C", 0.1683, 0.6659, 0.0122], ["C", 0.331, 0.9991, 0.0123], ["C", 0.1665, 0.1675, 0.0104], ["C", 0.334, 0.4999, 0.0109], ["C", 0.5004, 0.8338, 0.0147], ["C", 0.4979, 0.3337, 0.0108], ["C", 0.67, 0.6731, 0.0111], ["C", 0.8374, 0.0046, 0.0126], ["C", 0.6681, 0.1675, 0.0121], ["C", 0.8294, 0.4992, 0.0113], ["C", 0.0041, 0.8366, 0.0099], ["C", 0.0016, 0.335, 0.0122], ["Si", 0.1664, 0.6662, 0.048], ["Si", 0.3311, 0.9997, 0.049], ["Si", 0.1665, 0.1673, 0.0472], ["Si", 0.3327, 0.4989, 0.0474], ["Si", 0.4998, 0.8319, 0.0501], ["Si", 0.4995, 0.3343, 0.0474], ["Si", 0.6677, 0.6675, 0.0476], ["Si", 0.8354, 0.0009, 0.0483], ["Si", 0.6685, 0.1684, 0.0491], ["Si", 0.8321, 0.5004, 0.0476], ["Si", 0.0004, 0.8338, 0.047], ["Si", 0.0013, 0.3336, 0.0481], ["C", 0.1667, 0.5, 0.0602], ["C", 0.3333, 0.8333, 0.0602], ["C", 0.1667, 1.0, 0.0602], ["C", 0.3333, 0.3333, 0.0602], ["C", 0.5, 0.6667, 0.0602], ["C", 0.5, 0.1667, 0.0602], ["C", 0.6667, 0.5, 0.0602], ["C", 0.8333, 0.8333, 0.0602], ["C", 0.6667, 1.0, 0.0602], ["C", 0.8333, 0.3333, 0.0602], ["C", 0.0, 0.6667, 0.0602], ["C", 0.0, 0.1667, 0.0602], ["Si", 0.1667, 0.5, 0.0965], ["Si", 0.3333, 0.8333, 0.0965], ["Si", 0.1667, 1.0, 0.0965], ["Si", 0.3333, 0.3333, 0.0965], ["Si", 0.5, 0.6667, 0.0965], ["Si", 0.5, 0.1667, 0.0965], ["Si", 0.6667, 0.5, 0.0965], ["Si", 0.8333, 0.8333, 0.0965], ["Si", 0.6667, 1.0, 0.0965], ["Si", 0.8333, 0.3333, 0.0965], ["Si", 0.0, 0.6667, 0.0965], ["Si", 0.0, 0.1667, 0.0965], ["C", 0.1667, 0.6667, 0.1085], ["C", 0.3333, 0.0, 0.1085], ["C", 0.1667, 0.1667, 0.1085], ["C", 0.3333, 0.5, 0.1085], ["C", 0.5, 0.8333, 0.1085], ["C", 0.5, 0.3333, 0.1085], ["C", 0.6667, 0.6667, 0.1085], ["C", 0.8333, 0.0, 0.1085], ["C", 0.6667, 0.1667, 0.1085], ["C", 0.8333, 0.5, 0.1085], ["C", 0.0, 0.8333, 0.1085], ["C", 0.0, 0.3333, 0.1085], ["Si", 0.1667, 0.6667, 0.1447], ["Si", 0.3333, 0.0, 0.1447], ["Si", 0.1667, 0.1667, 0.1447], ["Si", 0.3333, 0.5, 0.1447], ["Si", 0.5, 0.8333, 0.1447], ["Si", 0.5, 0.3333, 0.1447], ["Si", 0.6667, 0.6667, 0.1447], ["Si", 0.8333, 0.0, 0.1447], ["Si", 0.6667, 0.1667, 0.1447], ["Si", 0.8333, 0.5, 0.1447], ["Si", 0.0, 0.8333, 0.1447], ["Si", 0.0, 0.3333, 0.1447], ["C", 1.0, 0.5, 0.1567], ["C", 0.1667, 0.8333, 0.1567], ["C", 0.0, 0.0, 0.1567], ["C", 0.1667, 0.3333, 0.1567], ["C", 0.3333, 0.6667, 0.1567], ["C", 0.3333, 0.1667, 0.1567], ["C", 0.5, 0.5, 0.1567], ["C", 0.6667, 0.8333, 0.1567], ["C", 0.5, 1.0, 0.1567], ["C", 0.6667, 0.3333, 0.1567], ["C", 0.8333, 0.6667, 0.1567], ["C", 0.8333, 0.1667, 0.1567], ["Si", 1.0, 0.5, 0.1929], ["Si", 0.1667, 0.8333, 0.1929], ["Si", 0.0, 0.0, 0.1929], ["Si", 0.1667, 0.3333, 0.1929], ["Si", 0.3333, 0.6667, 0.1929], ["Si", 0.3333, 0.1667, 0.1929], ["Si", 0.5, 0.5, 0.1929], ["Si", 0.6667, 0.8333, 0.1929], ["Si", 0.5, 1.0, 0.1929], ["Si", 0.6667, 0.3333, 0.1929], ["Si", 0.8333, 0.6667, 0.1929], ["Si", 0.8333, 0.1667, 0.1929], ["C", 0.1667, 0.6667, 0.205], ["C", 0.3333, 0.0, 0.205], ["C", 0.1667, 0.1667, 0.205], ["C", 0.3333, 0.5, 0.205], ["C", 0.5, 0.8333, 0.205], ["C", 0.5, 0.3333, 0.205], ["C", 0.6667, 0.6667, 0.205], ["C", 0.8333, 0.0, 0.205], ["C", 0.6667, 0.1667, 0.205], ["C", 0.8333, 0.5, 0.205], ["C", 0.0, 0.8333, 0.205], ["C", 0.0, 0.3333, 0.205], ["H", 0.1667, 0.6667, 0.2255], ["H", 0.3333, 0.0, 0.2255], ["H", 0.1667, 0.1667, 0.2255], ["H", 0.3333, 0.5, 0.2255], ["H", 0.5, 0.8333, 0.2255], ["H", 0.5, 0.3333, 0.2255], ["H", 0.6667, 0.6667, 0.2255], ["H", 0.8333, 0.0, 0.2255], ["H", 0.6667, 0.1667, 0.2255], ["H", 0.8333, 0.5, 0.2255], ["H", 0.0, 0.8333, 0.2255], ["H", 0.0, 0.3333, 0.2255], ["Ba", 0.5735, 0.045, 0.95], ["Nb", 0.0683, 0.6347, 0.7141], ["O", 0.6775, 0.549, 0.8372], ["Ba", 0.8286, 0.4742, 0.9361], ["O", 0.0531, 0.2922, 0.6039], ["Ba", 0.92, 0.7189, 0.8604], ["Ba", 0.0493, 0.1171, 0.8064], ["O", 0.1833, 0.921, 0.6299], ["O", 0.6486, 0.3024, 0.9678], ["O", 0.596, 0.3226, 0.759], ["O", 0.0277, 0.661, 0.902], ["O", 0.8126, 0.3213, 0.6017], ["O", 0.5242, 0.5213, 0.5577], ["Ba", 0.8323, 0.2815, 0.7423], ["O", 0.6139, 0.0179, 0.7446], ["N", 0.357, 0.627, 0.6379], ["Ba", 0.6023, 0.3125, 0.8615], ["N", 0.2782, 0.1359, 0.7533], ["Ba", 0.1919, 0.5921, 0.9406], ["O", 0.1657, 0.8499, 0.5578], ["Ba", 0.7654, 0.586, 0.7905], ["O", 0.5741, 0.0757, 0.8482], ["O", 0.3981, 0.3853, 0.79], ["Nb", 0.9451, 0.3148, 0.5795], ["O", 0.9947, 0.4992, 0.9697], ["Ba", 0.8892, 0.8589, 0.6665], ["O", 0.0955, 0.153, 0.9181], ["O", 0.3137, 0.2109, 0.845], ["O", 0.2506, 0.7938, 0.7215], ["O", 0.808, 0.0147, 0.8232], ["Ba", 0.2533, 0.7457, 0.5902], ["Ba", 0.4568, 0.0951, 0.7191], ["O", 0.3745, 0.2455, 0.62], ["O", 0.286, 0.3808, 0.884], ["O", 0.0075, 0.683, 0.6842], ["O", 0.8254, 0.1574, 0.5565], ["O", 0.8372, 0.1739, 0.9691], ["O", 0.6866, 0.7332, 0.6188], ["Ba", 0.6599, 0.0787, 0.7966], ["Ba", 0.5596, 0.7997, 0.7143], ["O", 0.8416, 0.6729, 0.9666], ["Ba", 0.6962, 0.1788, 0.6592], ["O", 0.7015, 0.2912, 0.6996], ["Ba", 0.6971, 0.749, 0.9408], ["Ba", 0.3591, 0.3262, 0.9368], ["O", 0.3267, 0.1394, 0.9675], ["O", 0.0414, 0.0028, 0.8687], ["Nb", 0.9823, 0.4648, 0.8225], ["Ba", 0.249, 0.4043, 0.7504], ["O", 0.191, 0.8248, 0.9675], ["Ba", 0.7924, 0.0693, 0.8656], ["Ba", 0.5278, 0.1447, 0.589], ["N", 0.6169, 0.8901, 0.6654], ["Ba", 0.9784, 0.9754, 0.7403], ["O", 0.9481, 0.9853, 0.5546], ["Ba", 0.1229, 0.0373, 0.5864], ["Ba", 0.179, 0.8317, 0.7753], ["Ba", 0.3338, 0.437, 0.5926], ["Nb", 0.5511, 0.7836, 0.6344], ["Ba", 0.6694, 0.8517, 0.5719], ["O", 0.3382, 0.1754, 0.558], ["Nb", 0.285, 0.1056, 0.6466], ["O", 0.148, 0.1271, 0.6668], ["O", 0.357, 0.665, 0.5575], ["N", 0.4159, 0.083, 0.666], ["O", 0.6576, 0.8775, 0.9715], ["O", 0.8357, 0.6877, 0.5563], ["O", 0.7858, 0.7897, 0.7088], ["O", 0.9661, 0.3255, 0.9221], ["Ba", 0.2783, 0.7993, 0.663], ["O", 0.9825, 0.0122, 0.9659], ["O", 0.6734, 0.334, 0.5565], ["Nb", 0.4187, 0.2273, 0.7775], ["O", 0.072, 0.6753, 0.8221], ["O", 0.5052, 0.9759, 0.5557], ["O", 0.0061, 0.1992, 0.7597], ["O", 0.7874, 0.0219, 0.9234], ["Nb", 0.2205, 0.1746, 0.8786], ["Ba", 0.4016, 0.4806, 0.8355], ["N", 0.3395, 0.1251, 0.8961], ["O", 0.3735, 0.6988, 0.9703], ["O", 0.9457, 0.6016, 0.7416], ["O", 0.9694, 0.8533, 0.782], ["O", 0.8788, 0.4103, 0.8546], ["O", 0.5318, 0.9074, 0.6096], ["O", 0.0052, 0.4931, 0.5592], ["O", 0.138, 0.3252, 0.5571], ["O", 0.5169, 0.5192, 0.9673], ["Ba", 0.096, 0.4676, 0.8815], ["O", 0.424, 0.4998, 0.711], ["Ba", 0.6693, 0.505, 0.714], ["Ba", 0.3185, 0.963, 0.845], ["Ba", 0.2516, 0.4144, 0.675], ["O", 0.0981, 0.4777, 0.7096], ["O", 0.8519, 0.3766, 0.795], ["Nb", 0.9573, 0.1641, 0.9393], ["Ba", 0.1199, 0.924, 0.9319], ["Ba", 0.7343, 0.5283, 0.59], ["N", 0.1187, 0.4105, 0.8272], ["O", 0.3931, 0.0651, 0.7986], ["O", 0.1517, 0.3286, 0.966]]}, "structure_after_r2scan": {"lattice_angstrom": [[9.228, 5.328, 0.0], [-9.228, 5.328, 0.0], [0.0, 0.0, 52.202]], "sites_fractional": [["Si", 0.0011, 0.4986, 0.5268], ["Si", 0.166, 0.8346, 0.5268], ["Si", 0.9949, 0.998, 0.525], ["Si", 0.1637, 0.3321, 0.5253], ["Si", 0.3361, 0.6611, 0.526], ["Si", 0.3339, 0.1679, 0.5275], ["Si", 0.5017, 0.5004, 0.5265], ["Si", 0.6646, 0.8327, 0.514], ["Si", 0.4972, 0.9962, 0.5258], ["Si", 0.6662, 0.3353, 0.5265], ["Si", 0.8374, 0.673, 0.5254], ["Si", 0.8282, 0.1649, 0.5242], ["C", 0.1684, 0.666, 0.5148], ["C", 0.333, 0.0003, 0.5141], ["C", 0.1652, 0.1657, 0.514], ["C", 0.3332, 0.4963, 0.5133], ["C", 0.4965, 0.8309, 0.512], ["C", 0.4999, 0.3339, 0.5139], ["C", 0.6672, 0.6662, 0.5122], ["C", 0.8315, 0.0016, 0.5115], ["C", 0.6633, 0.1658, 0.5136], ["C", 0.8355, 0.5023, 0.5144], ["C", 0.0017, 0.8355, 0.5128], ["C", 0.9967, 0.3318, 0.5132], ["Si", 0.1663, 0.6659, 0.4778], ["Si", 0.3332, 0.0008, 0.4777], ["Si", 0.1674, 0.1664, 0.4775], ["Si", 0.3327, 0.4982, 0.4772], ["Si", 0.4976, 0.8327, 0.4756], ["Si", 0.4991, 0.3327, 0.4776], ["Si", 0.6666, 0.6648, 0.4757], ["Si", 0.8344, 0.0017, 0.4753], ["Si", 0.6657, 0.1672, 0.4772], ["Si", 0.8345, 0.5005, 0.4776], ["Si", 0.0015, 0.8338, 0.477], ["Si", 0.9992, 0.3337, 0.477], ["C", 0.1667, 0.5, 0.4648], ["C", 0.3333, 0.8333, 0.4648], ["C", 0.1667, 1.0, 0.4648], ["C", 0.3333, 0.3333, 0.4648], ["C", 0.5, 0.6667, 0.4648], ["C", 0.5, 0.1667, 0.4648], ["C", 0.6667, 0.5, 0.4648], ["C", 0.8333, 0.8333, 0.4648], ["C", 0.6667, 1.0, 0.4648], ["C", 0.8333, 0.3333, 0.4648], ["C", 0.0, 0.6667, 0.4648], ["C", 0.0, 0.1667, 0.4648], ["Si", 0.1667, 0.5, 0.4285], ["Si", 0.3333, 0.8333, 0.4285], ["Si", 0.1667, 1.0, 0.4285], ["Si", 0.3333, 0.3333, 0.4285], ["Si", 0.5, 0.6667, 0.4285], ["Si", 0.5, 0.1667, 0.4285], ["Si", 0.6667, 0.5, 0.4285], ["Si", 0.8333, 0.8333, 0.4285], ["Si", 0.6667, 1.0, 0.4285], ["Si", 0.8333, 0.3333, 0.4285], ["Si", 0.0, 0.6667, 0.4285], ["Si", 0.0, 0.1667, 0.4285], ["C", 0.1667, 0.6667, 0.4164], ["C", 0.3333, 0.0, 0.4164], ["C", 0.1667, 0.1667, 0.4164], ["C", 0.3333, 0.5, 0.4164], ["C", 0.5, 0.8333, 0.4164], ["C", 0.5, 0.3333, 0.4164], ["C", 0.6667, 0.6667, 0.4164], ["C", 0.8333, 0.0, 0.4164], ["C", 0.6667, 0.1667, 0.4164], ["C", 0.8333, 0.5, 0.4164], ["C", 0.0, 0.8333, 0.4164], ["C", 0.0, 0.3333, 0.4164], ["Si", 0.1667, 0.6667, 0.3803], ["Si", 0.3333, 0.0, 0.3803], ["Si", 0.1667, 0.1667, 0.3803], ["Si", 0.3333, 0.5, 0.3803], ["Si", 0.5, 0.8333, 0.3803], ["Si", 0.5, 0.3333, 0.3803], ["Si", 0.6667, 0.6667, 0.3803], ["Si", 0.8333, 0.0, 0.3803], ["Si", 0.6667, 0.1667, 0.3803], ["Si", 0.8333, 0.5, 0.3803], ["Si", 0.0, 0.8333, 0.3803], ["Si", 0.0, 0.3333, 0.3803], ["C", 1.0, 0.5, 0.3683], ["C", 0.1667, 0.8333, 0.3683], ["C", 0.0, 0.0, 0.3683], ["C", 0.1667, 0.3333, 0.3683], ["C", 0.3333, 0.6667, 0.3683], ["C", 0.3333, 0.1667, 0.3683], ["C", 0.5, 0.5, 0.3683], ["C", 0.6667, 0.8333, 0.3683], ["C", 0.5, 1.0, 0.3683], ["C", 0.6667, 0.3333, 0.3683], ["C", 0.8333, 0.6667, 0.3683], ["C", 0.8333, 0.1667, 0.3683], ["Si", 1.0, 0.5, 0.332], ["Si", 0.1667, 0.8333, 0.332], ["Si", 0.0, 0.0, 0.332], ["Si", 0.1667, 0.3333, 0.332], ["Si", 0.3333, 0.6667, 0.332], ["Si", 0.3333, 0.1667, 0.332], ["Si", 0.5, 0.5, 0.332], ["Si", 0.6667, 0.8333, 0.332], ["Si", 0.5, 1.0, 0.332], ["Si", 0.6667, 0.3333, 0.332], ["Si", 0.8333, 0.6667, 0.332], ["Si", 0.8333, 0.1667, 0.332], ["C", 0.1667, 0.6667, 0.32], ["C", 0.3333, 0.0, 0.32], ["C", 0.1667, 0.1667, 0.32], ["C", 0.3333, 0.5, 0.32], ["C", 0.5, 0.8333, 0.32], ["C", 0.5, 0.3333, 0.32], ["C", 0.6667, 0.6667, 0.32], ["C", 0.8333, 0.0, 0.32], ["C", 0.6667, 0.1667, 0.32], ["C", 0.8333, 0.5, 0.32], ["C", 0.0, 0.8333, 0.32], ["C", 0.0, 0.3333, 0.32], ["H", 0.1667, 0.6667, 0.2995], ["H", 0.3333, 0.0, 0.2995], ["H", 0.1667, 0.1667, 0.2995], ["H", 0.3333, 0.5, 0.2995], ["H", 0.5, 0.8333, 0.2995], ["H", 0.5, 0.3333, 0.2995], ["H", 0.6667, 0.6667, 0.2995], ["H", 0.8333, 0.0, 0.2995], ["H", 0.6667, 0.1667, 0.2995], ["H", 0.8333, 0.5, 0.2995], ["H", 0.0, 0.8333, 0.2995], ["H", 0.0, 0.3333, 0.2995], ["Si", 0.9985, 0.4993, 0.0002], ["Si", 0.1705, 0.8279, 0.9982], ["Si", 0.9988, 0.0025, 0.998], ["Si", 0.1651, 0.333, 0.9977], ["Si", 0.3386, 0.6697, 0.0], ["Si", 0.3307, 0.1623, 0.9986], ["Si", 0.5029, 0.504, 0.9984], ["Si", 0.6681, 0.842, 0.0012], ["Si", 0.4979, 0.998, 0.0102], ["Si", 0.6605, 0.3294, 0.9984], ["Si", 0.8359, 0.6684, 0.9976], ["Si", 0.8373, 0.168, 0.0003], ["C", 0.1679, 0.6647, 0.0121], ["C", 0.3308, 0.9979, 0.0125], ["C", 0.1661, 0.1668, 0.0107], ["C", 0.3335, 0.4992, 0.0108], ["C", 0.5002, 0.833, 0.0144], ["C", 0.4975, 0.3325, 0.0109], ["C", 0.6696, 0.6713, 0.0109], ["C", 0.8369, 0.0032, 0.0126], ["C", 0.6677, 0.1666, 0.012], ["C", 0.8292, 0.4981, 0.0109], ["C", 0.0036, 0.8352, 0.0098], ["C", 0.001, 0.3339, 0.0119], ["Si", 0.1663, 0.6657, 0.0479], ["Si", 0.3312, 0.9993, 0.0492], ["Si", 0.1665, 0.1673, 0.0473], ["Si", 0.3324, 0.4987, 0.0474], ["Si", 0.4995, 0.8319, 0.05], ["Si", 0.4994, 0.3341, 0.0474], ["Si", 0.6678, 0.6674, 0.0475], ["Si", 0.8353, 0.0007, 0.0483], ["Si", 0.6681, 0.1678, 0.0492], ["Si", 0.832, 0.5002, 0.0474], ["Si", 0.0003, 0.8335, 0.047], ["Si", 0.0012, 0.3334, 0.0479], ["C", 0.1667, 0.5, 0.0602], ["C", 0.3333, 0.8333, 0.0602], ["C", 0.1667, 1.0, 0.0602], ["C", 0.3333, 0.3333, 0.0602], ["C", 0.5, 0.6667, 0.0602], ["C", 0.5, 0.1667, 0.0602], ["C", 0.6667, 0.5, 0.0602], ["C", 0.8333, 0.8333, 0.0602], ["C", 0.6667, 1.0, 0.0602], ["C", 0.8333, 0.3333, 0.0602], ["C", 0.0, 0.6667, 0.0602], ["C", 0.0, 0.1667, 0.0602], ["Si", 0.1667, 0.5, 0.0965], ["Si", 0.3333, 0.8333, 0.0965], ["Si", 0.1667, 1.0, 0.0965], ["Si", 0.3333, 0.3333, 0.0965], ["Si", 0.5, 0.6667, 0.0965], ["Si", 0.5, 0.1667, 0.0965], ["Si", 0.6667, 0.5, 0.0965], ["Si", 0.8333, 0.8333, 0.0965], ["Si", 0.6667, 1.0, 0.0965], ["Si", 0.8333, 0.3333, 0.0965], ["Si", 0.0, 0.6667, 0.0965], ["Si", 0.0, 0.1667, 0.0965], ["C", 0.1667, 0.6667, 0.1085], ["C", 0.3333, 0.0, 0.1085], ["C", 0.1667, 0.1667, 0.1085], ["C", 0.3333, 0.5, 0.1085], ["C", 0.5, 0.8333, 0.1085], ["C", 0.5, 0.3333, 0.1085], ["C", 0.6667, 0.6667, 0.1085], ["C", 0.8333, 0.0, 0.1085], ["C", 0.6667, 0.1667, 0.1085], ["C", 0.8333, 0.5, 0.1085], ["C", 0.0, 0.8333, 0.1085], ["C", 0.0, 0.3333, 0.1085], ["Si", 0.1667, 0.6667, 0.1447], ["Si", 0.3333, 0.0, 0.1447], ["Si", 0.1667, 0.1667, 0.1447], ["Si", 0.3333, 0.5, 0.1447], ["Si", 0.5, 0.8333, 0.1447], ["Si", 0.5, 0.3333, 0.1447], ["Si", 0.6667, 0.6667, 0.1447], ["Si", 0.8333, 0.0, 0.1447], ["Si", 0.6667, 0.1667, 0.1447], ["Si", 0.8333, 0.5, 0.1447], ["Si", 0.0, 0.8333, 0.1447], ["Si", 0.0, 0.3333, 0.1447], ["C", 1.0, 0.5, 0.1567], ["C", 0.1667, 0.8333, 0.1567], ["C", 0.0, 0.0, 0.1567], ["C", 0.1667, 0.3333, 0.1567], ["C", 0.3333, 0.6667, 0.1567], ["C", 0.3333, 0.1667, 0.1567], ["C", 0.5, 0.5, 0.1567], ["C", 0.6667, 0.8333, 0.1567], ["C", 0.5, 1.0, 0.1567], ["C", 0.6667, 0.3333, 0.1567], ["C", 0.8333, 0.6667, 0.1567], ["C", 0.8333, 0.1667, 0.1567], ["Si", 1.0, 0.5, 0.1929], ["Si", 0.1667, 0.8333, 0.1929], ["Si", 0.0, 0.0, 0.1929], ["Si", 0.1667, 0.3333, 0.1929], ["Si", 0.3333, 0.6667, 0.1929], ["Si", 0.3333, 0.1667, 0.1929], ["Si", 0.5, 0.5, 0.1929], ["Si", 0.6667, 0.8333, 0.1929], ["Si", 0.5, 1.0, 0.1929], ["Si", 0.6667, 0.3333, 0.1929], ["Si", 0.8333, 0.6667, 0.1929], ["Si", 0.8333, 0.1667, 0.1929], ["C", 0.1667, 0.6667, 0.205], ["C", 0.3333, 0.0, 0.205], ["C", 0.1667, 0.1667, 0.205], ["C", 0.3333, 0.5, 0.205], ["C", 0.5, 0.8333, 0.205], ["C", 0.5, 0.3333, 0.205], ["C", 0.6667, 0.6667, 0.205], ["C", 0.8333, 0.0, 0.205], ["C", 0.6667, 0.1667, 0.205], ["C", 0.8333, 0.5, 0.205], ["C", 0.0, 0.8333, 0.205], ["C", 0.0, 0.3333, 0.205], ["H", 0.1667, 0.6667, 0.2255], ["H", 0.3333, 0.0, 0.2255], ["H", 0.1667, 0.1667, 0.2255], ["H", 0.3333, 0.5, 0.2255], ["H", 0.5, 0.8333, 0.2255], ["H", 0.5, 0.3333, 0.2255], ["H", 0.6667, 0.6667, 0.2255], ["H", 0.8333, 0.0, 0.2255], ["H", 0.6667, 0.1667, 0.2255], ["H", 0.8333, 0.5, 0.2255], ["H", 0.0, 0.8333, 0.2255], ["H", 0.0, 0.3333, 0.2255], ["Ba", 0.5643, 0.0353, 0.9507], ["Nb", 0.0762, 0.5531, 0.7141], ["O", 0.6915, 0.4839, 0.838], ["Ba", 0.8263, 0.4632, 0.9364], ["O", 0.0532, 0.2371, 0.602], ["Ba", 0.9344, 0.6836, 0.8564], ["Ba", 0.0543, 0.0522, 0.8067], ["O", 0.1577, 0.8622, 0.6313], ["O", 0.6445, 0.2978, 0.9676], ["O", 0.6015, 0.2377, 0.7606], ["O", 0.0292, 0.6271, 0.8984], ["O", 0.846, 0.3177, 0.6021], ["O", 0.5248, 0.5236, 0.557], ["Ba", 0.8359, 0.2023, 0.7426], ["O", 0.6143, 0.9379, 0.7465], ["N", 0.3771, 0.5861, 0.6381], ["Ba", 0.6205, 0.2592, 0.8656], ["N", 0.2816, 0.0519, 0.7545], ["Ba", 0.1909, 0.5949, 0.9402], ["O", 0.16, 0.8357, 0.5579], ["Ba", 0.7744, 0.5007, 0.7907], ["O", 0.5748, 0.0104, 0.8552], ["O", 0.4029, 0.3081, 0.7894], ["Nb", 0.9665, 0.2965, 0.5786], ["O", 0.9964, 0.5002, 0.9693], ["Ba", 0.8919, 0.8114, 0.6658], ["O", 0.0983, 0.1504, 0.9174], ["O", 0.3441, 0.1648, 0.8484], ["O", 0.2611, 0.7155, 0.7164], ["O", 0.8139, 0.9475, 0.825], ["Ba", 0.2861, 0.7593, 0.5885], ["Ba", 0.4607, 0.0193, 0.7191], ["O", 0.3658, 0.1898, 0.6217], ["O", 0.3162, 0.3551, 0.8834], ["O", 0.9993, 0.5855, 0.6849], ["O", 0.8241, 0.1529, 0.5564], ["O", 0.834, 0.1699, 0.9689], ["O", 0.7063, 0.7036, 0.618], ["Ba", 0.6628, 0.0048, 0.7973], ["Ba", 0.5647, 0.7318, 0.7133], ["O", 0.8408, 0.6717, 0.9661], ["Ba", 0.6947, 0.1158, 0.6583], ["O", 0.7057, 0.2168, 0.7006], ["Ba", 0.6842, 0.735, 0.941], ["Ba", 0.3628, 0.3174, 0.9376], ["O", 0.3218, 0.133, 0.9681], ["O", 0.067, 0.9706, 0.8721], ["Nb", 0.99, 0.387, 0.8242], ["Ba", 0.254, 0.3144, 0.7478], ["O", 0.1929, 0.8232, 0.9676], ["Ba", 0.8218, 0.0358, 0.8671], ["Ba", 0.5578, 0.1472, 0.5895], ["N", 0.6468, 0.8445, 0.6657], ["Ba", 0.9788, 0.8907, 0.7422], ["O", 0.9581, 0.9919, 0.555], ["Ba", 0.1199, 0.009, 0.5873], ["Ba", 0.1812, 0.7558, 0.7778], ["Ba", 0.3477, 0.3995, 0.5916], ["Nb", 0.5681, 0.747, 0.6344], ["Ba", 0.6778, 0.8161, 0.5718], ["O", 0.3343, 0.1716, 0.5587], ["Nb", 0.2778, 0.0455, 0.6476], ["O", 0.1516, 0.074, 0.6694], ["O", 0.3635, 0.6624, 0.5565], ["N", 0.4088, 0.014, 0.6653], ["O", 0.6586, 0.8728, 0.9712], ["O", 0.8325, 0.6926, 0.5559], ["O", 0.794, 0.721, 0.7088], ["O", 0.9658, 0.3185, 0.9236], ["Ba", 0.2607, 0.7293, 0.6609], ["O", 0.984, 0.0125, 0.9662], ["O", 0.6719, 0.3375, 0.5574], ["Nb", 0.423, 0.148, 0.7785], ["O", 0.0734, 0.5968, 0.8236], ["O", 0.4975, 0.9708, 0.5564], ["O", 0.007, 0.1171, 0.7602], ["O", 0.7917, 0.0142, 0.9237], ["Nb", 0.2468, 0.1462, 0.8806], ["Ba", 0.4169, 0.4236, 0.8337], ["N", 0.3584, 0.104, 0.9017], ["O", 0.3732, 0.6979, 0.9699], ["O", 0.9654, 0.5342, 0.743], ["O", 0.9716, 0.7732, 0.7856], ["O", 0.8852, 0.3191, 0.8561], ["O", 0.5528, 0.8842, 0.6122], ["O", 0.0026, 0.4838, 0.5593], ["O", 0.1473, 0.3348, 0.5565], ["O", 0.5145, 0.5141, 0.9674], ["Ba", 0.1094, 0.4241, 0.8831], ["O", 0.4395, 0.4341, 0.7102], ["Ba", 0.6855, 0.4404, 0.7126], ["Ba", 0.3268, 0.9076, 0.849], ["Ba", 0.2702, 0.3627, 0.6738], ["O", 0.1025, 0.3931, 0.7113], ["O", 0.8606, 0.2976, 0.7966], ["Nb", 0.9589, 0.1571, 0.9402], ["Ba", 0.1092, 0.9149, 0.9334], ["Ba", 0.8076, 0.5388, 0.5896], ["N", 0.1303, 0.3385, 0.8279], ["O", 0.3942, 0.9917, 0.8014], ["O", 0.1525, 0.3251, 0.966]]}, "definitions": "The barrier for holes is the channel's valence edge less the insulator's, and that for electrons is the insulator's conduction edge less the channel's. By our own rule, the glass's valence edge passes over one filled level for every 20 anions, which in oxides usually puts it 0.2 to 0.7 eV under the highest, and with nitrogen can put it further. Its conduction edge passes over up to as many empty levels that are spread over fewer than ten atoms.", "run_times": ["r²SCAN and HSE06 on the channel's crystal (8 atoms): 8 s on 16 vCPUs (Intel Xeon).", "melt, quench and vibrations of the glass with PET-MAD, 6 runs (90 atoms): 1,623 to 1,801 s each on 4 vCPUs (AMD EPYC).", "r²SCAN relaxation of the glass in the DFT code, 6 runs (90 atoms): 170 to 760 s each on 16 vCPUs (AMD EPYC, Intel Xeon).", "levels of the glass in the DFT code, once with HSE06 and twice with dielectric-dependent PBE0, 6 runs (90 atoms): 284 to 591 s each on 16 vCPUs (AMD EPYC, Intel Xeon).", "melt and quench of the insulator on the channel with PET-MAD, 10 runs (269 atoms): 977 to 3,625 s each on 16 vCPUs (AMD EPYC).", "r²SCAN relaxation of the stack in the DFT code, 10 runs (365 atoms): 337 to 816 s each on 16 vCPUs (AMD EPYC, Intel Xeon)."]}